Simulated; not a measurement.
{"formula": "CaP2O6", "space_group": "P2_1/c", "property": "Bader charges", "method": {"name": "r²SCAN, with Bader's analysis of the density", "program": "our DFT code", "known_error": "In our tests on over 100 crystals, our DFT code's and VASP's mean charges of an element differed by 0.01 e in the median, and by about 0.3 e at most, in perchlorates, where our DFT code's match a calculation with all the electrons."}, "notes": ["Sites are numbered by element in the order of the structure's list, and are given only where an element's atoms differ by 0.05 e or more.", "A Bader charge is not an oxidation state: in a salt it's usually smaller, and in an alloy it also counts how the atoms share the space.", "Our own script averages the atoms' charges, and gives any maximum of the density on a bond between two like atoms of a non-metal or metalloid to those atoms.", "The remaining notes are on the crystal's structure and ground state.", "The gap in r²SCAN is typically 20 to 30% too narrow, by our tests."], "structure": {"cell": {"a": 7.002, "b": 7.732, "c": 16.988, "beta": 90.39}, "sites": [["Ca", "4e", 0.0174, 0.1348, 0.3282], ["Ca", "4e", 0.4759, 0.6132, 0.1035], ["P", "4e", 0.1403, 0.1996, 0.537], ["P", "4e", 0.2187, 0.0085, 0.145], ["P", "4e", 0.2673, 0.7138, 0.9115], ["P", "4e", 0.3717, 0.5004, 0.3051], ["O", "4e", 0.0579, 0.0658, 0.1952], ["O", "4e", 0.0819, 0.7417, 0.9626], ["O", "4e", 0.1797, 0.0548, 0.5931], ["O", "4e", 0.1948, 0.1782, 0.4531], ["O", "4e", 0.2231, 0.676, 0.6187], ["O", "4e", 0.2334, 0.1234, 0.0669], ["O", "4e", 0.24, 0.5928, 0.8436], ["O", "4e", 0.2977, 0.5926, 0.3835], ["O", "4e", 0.2994, 0.5802, 0.2312], ["O", "4e", 0.3427, 0.1886, 0.8182], ["O", "4e", 0.4084, 0.0543, 0.1916], ["O", "4e", 0.4254, 0.661, 0.9662]], "relaxed_in": "r²SCAN", "starting_structure": "a measured one from the Crystallography Open Database"}, "values": {"mean_charges_e": {"Ca": 1.7, "P": 3.89, "O": -1.58}, "charges_of_unlike_sites_e": {"O1": -1.56, "O2": -1.62, "O3": -1.57, "O4": -1.56, "O5": -1.56, "O6": -1.61, "O7": -1.56, "O8": -1.61, "O9": -1.56, "O10": -1.56, "O11": -1.62, "O12": -1.56}, "mean_basin_volumes_Å3": {"Ca": 12.4, "P": 2.8, "O": 16.0}}, "ground_state": {"method": "r²SCAN", "program": "our DFT code", "energy_above_hull_meV_per_atom": 0, "magnetic_order": "none"}, "run_times": {"this_property": ["Our DFT code, r²SCAN single point with Bader charges (72 atoms, 48 k-points): 59 s on 16 vCPUs (AMD EPYC)."]}}